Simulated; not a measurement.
{"step": "Ir(MeCp)(cod)* → Ir(MeCp)* + cod*", "covered_by": "CO*, 14 in the cell, or 7.7 a nm²", "abbreviations": {"MeCp": "methylcyclopentadienyl, C6H7", "cod": "1,5-cyclooctadiene, C8H12"}, "face": "Ir(211)", "about": "Part of a network of reactions for the thermal atomic layer deposition of Ir on itself. The slab was cut from the crystal at rev-vdW-DF2's lattice (a = 3.859 Å), and is 8.5 Å thick, with its lowest 50% of atoms held. It has (111) terraces three atoms wide, between (100) steps. In rev-vdW-DF2's tests of this slab with Cl, CO and an adatom, a finer k-mesh than the energies' moved an energy of adsorption by up to 0.008 eV (0.4%), a wider cell (where the site was the same) by 0.009 eV (0.5%), and more held layers by 0.02 eV (1.2%), where the percentages are of those energies' mean size.", "method": "Plane-wave PAW DFT in our DFT code. rev-vdW-DF2 made the structures and vibrations, from starts that learned potentials proposed, and r²SCAN+rVV10, optB88-vdW and RPBE are single points on those structures. optB88-vdW is close kin to rev-vdW-DF2, so their agreement shows little. RPBE has no dispersion, so it binds large fragments too weakly, to the slab and to each other. A star marks what is adsorbed. Energies are electronic, with no zero-point energy unless they say so. PET-MAD ran with D3 dispersion. The slab is Ir120, with its lowest 60 atoms held, in a cell of 1.82 nm² by 30 Å, with a dipole correction. Its k-mesh is 2×2 shifted for structures and 2×2 shifted for energies, which are extrapolated from a Gaussian smearing of 0.2 eV. Each energy had a search for lower electronic states. rev-vdW-DF2's also tested for a magnet, and the other methods have spin only where it found one. In a bond or a structure the slab's atoms are marked (s) and the layer's (l), and z is from the slab's highest atom under the layer alone. Atoms count as bonded within 1.22 times the sum of their covalent radii plus 0.1 Å, and hollows of different stacking aren't told apart. Wavenumbers are with the slab held still, so by the reduced mass the stretch of a bond to one of its atoms is too low, by up to about half where that atom is much the lighter. The layer is held still too, so the stretch of a heavy atom's bond to one of its light atoms can be several times too low. The layer's copies are spectators, and whatever the equation names is added to them. Every structure has that same count, which stay whole on the slab but are arranged anew, and its energy is taken against the layer alone, as its own search arranged it, which needn't be the lowest way. What is added can squeeze the spectators into the rest of a small cell, which can cost more than on a wide face at this coverage. Only a metal atom that is added, bare or in a complex, may bond to spectators, and not if one of its ligands is their like. Any other bond to one counts as another species, and so as another step. Whether such a layer would form, or last at a process's temperature, isn't tested here. Each reactant and product is at its lowest found, in a cell of its own with the whole layer. But Ir(MeCp)(cod)* was sought by landing the free molecule, so a lower form may lie behind a barrier. A path may pass through such a form, and the values still count from the given one.", "the_layer_alone_in_rev-vdW-DF2": {"copies_by_their_bonds": {"C to 1 Ir": 14}}, "search": "The learned potential PET-MAD began 32 scans, tried tops in 96 further arrangements of the spectators, and refined the lowest. DFT tried 1 of its lowest paths, and a lower one may exist. Moves between sites, of the spectators too, are taken to be faster than the step.", "known_errors": ["Against 15 barriers of small molecules on Ru, Rh, Ir and NiAl, derived from measurements (three are those of functionals that match molecular beams, one of them RPBE), the mean absolute error was 0.41 eV (46% of the mean size) in rev-vdW-DF2, 0.50 (55%) in r²SCAN+rVV10, 0.35 (39%) in optB88-vdW and 0.16 (18%) in RPBE. On average rev-vdW-DF2 put the 7 from the gas 0.56 eV (77%) too low, the 5 splittings on the surface 0.29 eV (31%) too low and the 3 recombinations 0.28 eV (22%) too high. In rev-vdW-DF2, 29 differences between them of over 0.2 eV (0.87 on average) were 58% off, and 86% had the right sign. So rev-vdW-DF2 missed our pass mark (0.2 eV and 25%, with differences under 50% off and 85% right in sign). RPBE met it. Trends between faces are barely tested. No measured case had a halogen, a precursor or a large ligand, or was on Mo or a silicide.", "In all 26 whole reactions that were checked against tabulated enthalpies (of metal halides, carbonyls and RuO₄), all four methods put the way from the gaseous precursor to the film too far uphill, by a mean 1.6 to 1.9 eV a molecule (47% to 57% of the mean size). Their spread doesn't show this error, and how it's shared among the steps is unknown.", "That check is of clean faces. Among spectators only two values were checked, water's binding among O on Ru and CO's barrier to burning among O on Rh (with 0.44 of a layer, against the measured 0.5), and the mean absolute error was 0.18 eV (20% of the mean size) in rev-vdW-DF2, 0.33 (37%) in r²SCAN+rVV10, 0.18 (21%) in optB88-vdW and 0.27 (30%) in RPBE. These are too few for a pass.", "A lower arrangement may exist. A fragment that is no step's reactant has seldom had such a start.", "Of 161 random states and tops on covered faces, a search twice as long from another seed found one lower by over 0.1 eV for 29 (18%), by 1.12 eV at most, and only a higher one for 25. It found one for 1 of the 2 that had none.", "In 14 random cases with no spin in the narrower cells, VASP's r²SCAN+rVV10 gave the saddles' heights over their two ends within 0.008 eV of this program's on average (1.0% of their mean size), and 0.04 eV at worst."], "outcome": "The top is a saddle that was converged on DFT's forces, with a negative curvature along its mode. DFT relaxations from its two sides gave the structures before and after it. Those could stop at 0.05 eV/Å, so either may be a shelf and no true minimum. It's the highest point of a path of several stages, not all of which DFT followed.", "top_above_the_reactants_eV": {"covered": {"rev-vdW-DF2": 1.52, "r²SCAN+rVV10": 1.29, "optB88-vdW": 1.56, "RPBE": 3.53, "range": "2.24 eV, 113% of their mean size (0.27 eV without RPBE)"}, "clean": {"rev-vdW-DF2": 0.78, "r²SCAN+rVV10": 0.72, "optB88-vdW": 0.82, "RPBE": 0.85}}, "top_above_the_free_molecule_eV": {"covered": {"rev-vdW-DF2": 0.15, "r²SCAN+rVV10": -0.57, "optB88-vdW": 0.16, "RPBE": 5.1, "range": "5.67 eV, 379% of their mean size (0.73 eV without RPBE)", "signs": "differ"}, "clean": {"rev-vdW-DF2": -3.58, "r²SCAN+rVV10": -4.35, "optB88-vdW": -3.43, "RPBE": -0.28}}, "entrance": "PET-MAD pressed the molecule through the layer onto the slab and lifted it off in several ways, and DFT relaxed only the highest point of the lowest one or two, with the height of its centre held and springs that keep its bonds from stretching far, which can raise it. A point whose layer then moved by over 0.8 Å is passed over, so the easiest way in may be lower. It lay 4.6 Å from the slab, and at 0.65 eV against the free molecule in rev-vdW-DF2. It was still 1.5 Å above the layer there, so that energy probably comes from bending the molecule or rearranging the layer, which weren't told apart. It may be a real cost of getting ready to bind, or may be the search's. The layer moved by up to 0.4 Å in that relaxation, so a point further in may lie higher.", "rates": {"about": "By transition-state theory, at kT/h over the highest in free energy of the top and the two sides, with no tunnelling, diffusion or count of equivalent paths. Where two fragments meet, a constant is per site, and is to be multiplied by both coverages. The adsorbate's atoms vibrate harmonically on a rigid slab, with imaginary modes and those under 50 cm⁻¹ raised to that, which understates the entropy of what is loosely bound. They leave out the layer's own vibrations and the entropy of its arrangements. The products apart have no energy here, so no rise to them is counted.", "°C": [200, 300, 400], "forward": {"rev-vdW-DF2_zero_point_change_to_the_top_eV": -0.07, "rev-vdW-DF2_prefactor_over_the_top_at_300_°C_per_s": "1.8e+12", "log10_rate_constant_per_s": {"rev-vdW-DF2": [-3.3, -0.5, 1.4], "r²SCAN+rVV10": [-0.8, 1.6, 3.2], "optB88-vdW": [-3.7, -0.9, 1.1], "RPBE": [-24.6, -18.2, -13.6], "range": [23.8, 19.8, 16.8], "range_without_RPBE": [2.9, 2.5, 2.1]}}, "from_the_gas": {"about": "Of an ideal gas that is trapped at every collision, and then either leaves or takes this step, on 15 sites a nm². It assumes a free way to where the path begins, which may be a ready hole in the layer, so the real chance may be orders of magnitude lower.", "collisions_per_site_and_s_at_10_Pa": [4100.0, 3800.0, 3500.0], "log10_chance_per_collision_if_the_way_in_is_free": {"rev-vdW-DF2": [-8.1, -7.7, -7.5], "r²SCAN+rVV10": [-0.5, -1.4, -2.1], "optB88-vdW": [-8.1, -7.7, -7.5], "RPBE": [-60.7, -51.2, -44.5], "range": [60.2, 49.8, 42.4], "range_without_RPBE": [7.6, 6.3, 5.4]}}}, "in_rev-vdW-DF2": {"apart": {"Ir(MeCp)(cod)*": "C to 1 Ir (×4)"}, "along_the_path": {"before": {"eV_against_the_top_on_the_structures_mesh": -0.1, "parting_Ir1–C27_Å": 2.23, "bonded": "Ir to 5 Ir; C to 1 Ir (×5); H to 1 Ir"}, "top": {"eV_against_the_top_on_the_structures_mesh": 0.0, "parting_Ir1–C27_Å": 2.75, "bonded": "Ir to 5 Ir; C to 1 Ir (×5); H to 1 Ir"}, "after": {"eV_against_the_top_on_the_structures_mesh": -0.16, "parting_Ir1–C27_Å": 3.65, "bonded": "Ir to 5 Ir; C to 1 Ir (×4)"}}, "at_the_top": {"bonds_to_the_slab_Å": {"Ir1–Ir(s)": [2.57, 2.62, 2.65, 2.77, 2.92], "C6–Ir(s)": [2.27], "C9–Ir(s)": [2.14], "C11–Ir(s)": [2.23], "C13–Ir(s)": [2.19], "C25–Ir(s)": [2.4], "H26–Ir(s)": [1.83]}, "own_bonds_Å": {"C2–C6": 1.5, "Ir1–C7": 2.22, "C6–C7": 1.52, "C7–C9": 1.52, "C9–C11": 1.52, "C6–C13": 1.43, "C11–C13": 1.47, "C15–C17": 1.34, "C17–C19": 1.5, "C19–C22": 1.53, "C22–C25": 1.5, "C25–H26": 1.17, "C25–C27": 1.38, "C27–C29": 1.5, "C15–C32": 1.5, "C29–C32": 1.53}, "bader_charge_e": 0.25, "bader_charges_e": {"Ir1": 0.15, "C2": 0.02, "C6": -0.07, "C7": -0.14, "C9": -0.09, "C11": -0.1, "C13": -0.09, "C15": -0.05, "C17": -0.04, "C19": 0.04, "C22": 0.06, "C25": -0.12, "C27": -0.04, "C29": 0.04, "C32": 0.06}, "work_function_eV": {"the_layer_alone": 6.36, "with_it": 5.23}, "wavenumbers_cm-1": "52i 62 73 81 95 107 119 139 148 158 177 188 197 241 243 261 281 309 322 337 366 395 410 428 464 542 557 574 607 640 673 699 708 754 793 810 817 834 865 870 877 882 896 906 933 937 954 976 981 988 995 1001 1018 1024 1071 1099 1137 1145 1170 1198 1200 1214 1228 1231 1263 1282 1294 1304 1325 1339 1342 1358 1361 1375 1380 1391 1394 1399 1417 1423 1467 1539 1661 2215 2750 2803 2885 2891 2915 2938 2947 2959 2970 2980 3003 3014 3037 3049 3057 3075 3092 3127", "to_the_nearest_spectators_Å": ["H10–C(l) 2.32", "H26–C(l) 2.39", "H5–O(l) 2.42"], "structure_Å": "Ir1 0.00 0.00 0.74; C2 3.35 1.48 2.63; H3 3.07 2.37 2.02; H4 2.64 1.49 3.47; H5 4.36 1.66 3.00; C6 3.24 0.18 1.89; C7 1.91 -0.53 1.74; H8 1.46 -0.47 2.75; C9 2.32 -1.93 1.34; H10 1.62 -2.71 1.62; C11 3.76 -2.16 1.75; H12 3.98 -2.96 2.48; C13 4.27 -0.81 2.02; H14 5.21 -0.63 2.55; C15 -0.45 0.42 4.98; H16 0.40 0.92 5.47; C17 -1.25 1.19 4.24; H18 -1.01 2.25 4.19; C19 -2.48 0.85 3.45; H20 -3.35 1.35 3.91; H21 -2.38 1.33 2.45; C22 -2.83 -0.61 3.15; H23 -3.79 -0.62 2.61; H24 -3.01 -1.18 4.08; C25 -1.81 -1.34 2.33; H26 -2.32 -2.13 1.64; C27 -0.58 -1.82 2.73; H28 -0.13 -2.52 2.02; C29 0.03 -1.90 4.09; H30 1.12 -1.73 4.02; H31 -0.06 -2.98 4.34; C32 -0.56 -1.06 5.23; H33 -1.60 -1.36 5.42; H34 0.00 -1.32 6.14; Ir(s) -0.44 1.56 -1.51; Ir(s) 0.12 -1.14 -1.56; Ir(s) 1.96 0.68 -0.86; Ir(s) -2.57 1.11 -0.09; Ir(s) -2.06 -1.48 -0.05; Ir(s) 4.36 -0.13 -0.06; Ir(s) 2.53 -1.98 -0.79; Ir(s) 4.91 -2.83 -0.05; C(l) 2.42 -4.82 1.09; C(l) -1.62 -4.41 1.82; O(l) 6.02 2.85 1.70"}}, "notes": ["Ir(MeCp)(cod)* is bound differently on the clean face (Ir to 4 Ir; C to 1 Ir (×6)), so the two faces' values are of unlike states.", "On the clean face, the Ir–C distance is already 2.60 Å in the minimum before the saddle, which is past what counts as a bond. ", "In RPBE the reactant lies above the free molecule at this structure, so barriers and rates from that state mean little there."], "notes_on_the_results": {"doubts": ["Ir(MeCp)(cod)* on the clean face has a ring that lies on the slab, and holds its Ir by only one carbon, so it's well on the way to splitting."]}, "run_times": ["a search for a fragment's layers with the learned potential PET-MAD (196 atoms): 5,091 s on 16 vCPUs (AMD EPYC).", "anneals by molecular dynamics, and relaxations with a learned potential, and not DFT (148 atoms): 40 s on one shared H100.", "relaxations with a learned potential, and not DFT (148 atoms): 1 s on one shared H100.", "rev-vdW-DF2 relaxation of a slab in our DFT code, 4 runs (148 atoms): 504 to 1,521 s each on 16 vCPUs (AMD EPYC, Intel Xeon).", "rev-vdW-DF2 single point on a slab in our DFT code, with a search for lower electronic states, 4 runs (148 to 182 atoms): 193 to 1,358 s each on 16 vCPUs (AMD EPYC, Intel Xeon).", "a search for a fragment's poses with the learned potential PET-MAD (154 atoms): 2,899 s on 16 vCPUs (Intel Xeon).", "a search for a step's saddles with the learned potential PET-MAD, 2 runs (154 to 182 atoms): 5,262 to 9,112 s each on 16 vCPUs (AMD EPYC).", "a search for a fragment's poses among spectators with the learned potential PET-MAD (182 atoms): 2,889 s on 16 vCPUs (AMD EPYC).", "rev-vdW-DF2 search for a saddle and its ends in our DFT code, with the learned potential PET-MAD choosing the steps (182 atoms): 4,963 s on 16 vCPUs (Intel Xeon).", "r²SCAN+rVV10 single point on a slab in our DFT code, with a search for lower electronic states, 2 runs (148 to 182 atoms): 394 to 937 s each on 16 vCPUs (AMD EPYC, Intel Xeon).", "optB88-vdW single point on a slab in our DFT code, with a search for lower electronic states, 2 runs (148 to 182 atoms): 264 to 409 s each on 16 vCPUs (Intel Xeon).", "RPBE single point on a slab in our DFT code, with a search for lower electronic states, 2 runs (148 to 182 atoms): 79 to 102 s each on 16 vCPUs (AMD EPYC).", "rev-vdW-DF2 force constants of an adsorbate by finite differences in our DFT code, 6 runs (182 atoms): 1,858 to 5,360 s each on 16 vCPUs (AMD EPYC, Intel Xeon)."]}